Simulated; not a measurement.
{"formula": "Ac3SiSe2", "space_group": "Immm", "property": "Bader charges", "method": {"name": "r²SCAN+rVV10, with Bader's analysis of the density", "program": "our DFT code", "known_error": "In our tests on over 100 crystals, our DFT code's and VASP's mean charges of an element differed by 0.01 e in the median, and by about 0.3 e at most, in perchlorates, where our DFT code's match a calculation with all the electrons."}, "notes": ["A Bader charge is not an oxidation state: in a salt it's usually smaller, and in an alloy it also counts how the atoms share the space.", "Our own script averages the atoms' charges, and gives any maximum of the density on a bond between two like atoms of a non-metal or metalloid to those atoms.", "Electrons between the atoms, as in an electride, count as an atom's unless the density has a maximum there.", "The values leave out spin–orbit coupling."], "structure": {"cell": {"a": 4.531, "b": 6.357, "c": 13.543}, "sites": [["Ac", "2a", 0, 0, 0], ["Ac", "4i", 0, 0, 0.3404], ["Si", "2d", 0.5, 0, 0.5], ["Se", "4j", 0.5, 0, 0.1677]], "relaxed_in": "r²SCAN+rVV10", "starting_structure": "a calculated one from the Alexandria database"}, "values": {"mean_charges_e": {"Ac": 1.73, "Si": -2.15, "Se": -1.52}, "mean_basin_volumes_Å3": {"Ac": 27.7, "Si": 39.8, "Se": 36.1}}, "ground_state": {"method": "r²SCAN+rVV10", "program": "our DFT code", "energy_above_hull_meV_per_atom": 0, "magnetic_order": "none"}, "run_times": {"this_property": ["Our DFT code, r²SCAN+rVV10 single point with Bader charges (6 atoms, 480 k-points): 80 s on 4 vCPUs (Intel Xeon)."]}}